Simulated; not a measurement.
{"subject": "Diffusion of one Ru adatom on Pt(111) with a quarter monolayer of I", "series": ["Adatoms on Pt(111) with a quarter monolayer of I, in which the adatom changes", "Ru adatoms on Pt(111), with a quarter monolayer of an adsorbate, in which the adsorbate changes"], "substrate": "The cell has Pt₆₄I₄ and one adatom, in 11.08 × 11.08 Å at 60°, and is 24.2 Å high. It was cut from the fcc crystal (a = 3.918 Å in PBEsol), with close-packed rows along x, and its lowest 32 atoms are held. The added element's arrangement is a chosen model, p(2×2) and begun in the fcc hollows, and wasn't compared with others, such as mixed, clustered or misfitted ones. The clean slab was relaxed in each semilocal method, also from one random shake, which found nothing lower by over 0.02 eV. No other reconstruction was tried, whatever the real face does.", "method": {"PBEsol": "Plane-wave PAW in the DFT code, with a cutoff of 420 eV (the middle of a smooth one), 3 × 3 k-points centred on Γ, Gaussian smearing of 0.15 eV extrapolated to zero, and a dipole correction. Spin is collinear, with a free moment. Each site and saddle is converged to 0.03 eV/Å on DFT's own forces, and each saddle's DFT curvature along its path is negative or nearly zero, unless a doubt says otherwise. Forces had an SCF tolerance of 1e-6 eV an atom, which is looser than the default. Each energy had the default, and the program's search for lower electronic states. In a magnetic slab that search keeps the order of the slab's moments.", "r²SCAN+rVV10": "Converged in the same way at its own lattice constant (+0.2%), with a cutoff of 570 eV. PBEsol's points didn't give its barriers, so it had a search of its own, from those paths.", "RPBE": "Converged in the same way at its own lattice constant (+1.9%), with a cutoff of 420 eV. PBEsol's points didn't give its barriers, so it had a search of its own, from those paths.", "search": "The learned potential PET-MAD-S v1.6.0, corrected to this case's 76 PBEsol points, proposed the structures. From 10 unlike places it found 11 sites and traced 21 paths between sites. Exchange with the surface's atoms isn't covered. Every energy here is DFT's, but which sites a saddle joins, and the stability of each point in other directions, rest on that corrected potential.", "left_out": "The energies have no zero-point or thermal part, and no spin–orbit coupling. The cell is neutral, and the surface has no defects but those named."}, "known_errors": ["No measurement on a strained, capped, alloyed or partly covered metal was compared. Against 87 measured barriers on flat faces, mostly of metals, r²SCAN+rVV10's median error is 26% (0.08 eV), more often too high than too low, which misses our mark of 20%. Between cases that share an adatom or a substrate and differ by over 0.1 eV, it has the right order in 169 of 186 pairs, with a mean error of 47% of the mean difference. The measurements have errors too, and those of different laboratories sometimes differ severalfold. On the 67 that all three have, the median errors are 25% in r²SCAN+rVV10, 26% in PBEsol and 19% in RPBE.", "Against 26 measured adsorption energies of metal atoms, nearly all on metals, r²SCAN+rVV10's median error is 26% (0.53 eV; always guessing the measured median gives 15%), and it binds too strongly in 21. That misses our mark of 10%.", "A harder search from other starts, begun on another potential, was made for 24 random cases of this sort. It changed none of 31 barriers by over 0.03 eV, and 2 more had a value in only one of the searches. Rearranged structures are only met by chance, and it met one over 0.1 eV below the usual search's lowest in 1 of those cases. In one its lowest site was 1.6 eV (20%) higher.", "In 15 random cases on flat metals, two more layers with a finer k-mesh and more vacuum changed barriers by a mean of 0.01 eV (2% of their mean size) and at most 0.03 eV, and adsorption energies by a mean of 0.04 eV (1% or less of their mean size) and at most 0.14 eV. In 1 case the larger cell gave no barrier. In one more the two cells' lowest sites were unlike structures, 2.8 eV apart.", "In 11 random cases on flat metals, a wider cell changed barriers by a mean of 0.01 eV (3% of their mean size) and at most 0.07 eV, and adsorption energies by a mean of 0.04 eV (1% of their mean size) and at most 0.11 eV. In one more the two cells' lowest sites were unlike structures, 1.1 eV apart."], "meanings": "An adsorption energy is from the clean slab and the free atom, and is negative where the atom binds. A barrier for hopping is the highest saddle on the lowest route that was found from the adatom's lowest site to a copy of it, less that site's energy. A structure counts as rearranged, and not as a site, if an atom of the slab has left its place, or if the adatom lies over 2 Å below where it would touch the slab from above (by covalent radii). The capping I isn't counted in that height, so a site may lie between the caps or under them. At a site the I may have moved to the next hollow, but not off the slab.", "doubts": ["Some of these results are doubtful; see the notes after them."], "energies_eV": {"barrier for hopping, in the easiest direction": {"r²SCAN+rVV10": 0.478, "RPBE": 0.371}, "adsorption energy": {"PBEsol": -6.032, "r²SCAN+rVV10": -5.398, "RPBE": -4.699}, "adsorption energy in the rearranged structure": {"PBEsol": -6.365}}, "not_found": ["PBEsol has no barrier for hopping in the easiest direction, as it didn't converge on a saddle at the top of the path."], "agreement_between_methods": ["The barrier for hopping spans 0.107 eV among these 2 methods, or 25% of their mean size.", "The adsorption energy spans 1.333 eV among these 3 methods, or 25% of their mean size.", "They agree on the sign of each energy that more than one of them gives."], "sites_and_saddles_in_PBEsol": {"lowest site": {"nearest_neighbours_A": "2 Pt at 2.41, 1 I at 2.52, 1 I at 2.54", "height_over_the_clean_slab's_outermost_atom_A": -0.34, "most_displaced_atom_of_the_slab": "I, by 1.64 Å, with its neighbours 1 Ru at 2.52, 1 Pt at 2.65 Å", "adatom's_Bader_charge_e": 0.34, "adatom's_Hirshfeld_moment_muB": 0.0, "change_in_the_work_function_eV": 0.14, "atoms_around_the_adatom_A": "Ru 0.00 0.00 0.00; Pt 0.87 -1.33 -1.81; Pt -0.75 1.34 -1.86; I -2.07 -1.06 0.98; I 2.08 1.03 1.03; Pt -2.06 -1.16 -1.67; Pt 2.12 1.15 -1.64; Pt -0.65 -3.52 -1.82; Pt -3.47 1.19 -1.82; Pt 0.77 3.61 -1.80; Pt 0.75 0.43 -4.03; Pt 3.56 -1.18 -1.82"}, "other site 1": {"energy_over_the_lowest_site_eV": 0.088, "nearest_neighbours_A": "1 Pt at 2.48, 2 I at 2.55, 2 Pt at 2.60", "height_over_the_clean_slab's_outermost_atom_A": -0.19, "most_displaced_atom_of_the_slab": "I, by 1.29 Å, with its neighbours 1 Ru at 2.55, 1 Pt at 2.67 Å", "adatom's_Bader_charge_e": 0.33, "adatom's_Hirshfeld_moment_muB": 0.93, "cell's_moment_muB": 1.32, "change_in_the_work_function_eV": 0.16, "atoms_around_the_adatom_A": "Ru 0.00 0.00 0.00; Pt 1.23 -0.71 -2.02; I 1.86 1.59 0.73; I -0.44 -2.41 0.73; Pt -1.62 -0.68 -1.92; Pt -0.22 1.74 -1.92; Pt -0.26 -3.07 -1.84; Pt 2.53 1.77 -1.84; Pt -2.92 1.69 -1.95"}, "rearranged structure": {"energy_over_the_lowest_site_eV": -0.333, "nearest_neighbours_A": "2 I at 2.56, 1 I at 2.57, 1 Pt at 2.62, 2 Pt at 2.63", "height_over_the_clean_slab's_outermost_atom_A": -0.14, "most_displaced_atom_of_the_slab": "I, by 2.36 Å, with its neighbours 1 Ru at 2.57, 1 Pt at 2.64 Å", "adatom's_Bader_charge_e": 0.27, "adatom's_Hirshfeld_moment_muB": 0.0, "change_in_the_work_function_eV": 0.29, "atoms_around_the_adatom_A": "Ru 0.00 0.00 0.00; I -0.17 -2.47 0.63; I 2.06 1.38 0.63; I -2.16 1.26 0.62; Pt 1.38 -0.80 -2.07; Pt -1.41 -0.81 -2.06; Pt -0.01 1.63 -2.06; Pt -2.78 1.60 -1.92; Pt 2.77 1.63 -1.90; Pt -0.03 -3.22 -1.90"}}, "in_the_other_searches": {"r²SCAN+rVV10": {"lowest site": {"nearest_neighbours_A": "2 Pt at 2.57, 1 I at 2.63, 1 Pt at 2.63, 2 I at 2.69", "size_of_the_adatom's_moment_muB": 1.46}, "saddle of the easiest hop": {"nearest_neighbours_A": "1 Pt at 2.46, 1 Pt at 2.50, 1 I at 2.62, 1 I at 2.68, 1 Pt at 2.81", "size_of_the_adatom's_moment_muB": 2.19}}, "RPBE": {"lowest site": {"nearest_neighbours_A": "2 Pt at 2.45, 1 I at 2.58, 1 I at 2.59", "size_of_the_adatom's_moment_muB": 0.54}, "saddle of the easiest hop": {"nearest_neighbours_A": "1 Pt at 2.50, 1 Pt at 2.51, 1 Pt at 2.54, 1 I at 2.59", "size_of_the_adatom's_moment_muB": 2.15}}}, "clean_surface": {"work_function_eV": {"PBEsol": 4.4, "r²SCAN+rVV10": 4.56, "RPBE": 4.46}, "largest_Hirshfeld_moment_of_an_atom_muB": {"PBEsol": 0.0, "r²SCAN+rVV10": 0.38, "RPBE": 0.0}}, "free_atom": {"moment_muB": {"PBEsol": 4.0, "r²SCAN+rVV10": 4.0, "RPBE": 4.0}}, "notes_on_the_results": {"doubts": ["In RPBE another search's lowest site relaxed into a rearranged structure, 0.15 eV under its own. So its barriers are those of a metastable adatom.", "The search met a structure in which the atom has gone beneath the surface, or displaced or reacted with its atoms, and which is 0.33 eV lower in PBEsol, 0.05 eV lower in r²SCAN+rVV10 and 0.18 eV lower in RPBE. So any barriers are those of a metastable adatom, and the barrier to that structure, which wasn't calculated, may be lower.", "In PBEsol, r²SCAN+rVV10 and RPBE a path between sites that is lower than the hop leads down into a rearranged structure, on the corrected potential. It wasn't counted as a hop, so the atom may well sink or react before it hops, and no rates are given.", "The methods give the adatom unlike spins at its lowest site, with 0.0 μB in PBEsol, 1.5 μB in r²SCAN+rVV10 and 0.5 μB in RPBE.", "The clean slab is magnetic in r²SCAN+rVV10 (up to 0.38 μB on an atom), but not in PBEsol and RPBE. That magnetism may be an error of the functional, which its values then carry."]}, "run_times": ["r²SCAN+rVV10 relaxation of a bulk metal in the DFT code (1 atoms): 10 s on 8 vCPUs (AMD EPYC).", "r²SCAN+rVV10 relaxation of a clean slab (68 atoms): 1,825 s on 16 vCPUs (AMD EPYC).", "PBEsol relaxation of a bulk metal in the DFT code (1 atoms): 7 s on 8 vCPUs (AMD EPYC).", "PBEsol relaxation of a clean slab, 2 runs (68 atoms): 100 to 402 s each on 16 vCPUs (AMD EPYC).", "search for sites and paths on the learned potential PET-MAD-S v1.6.0 (69 atoms): 724 s on 8 vCPUs (Intel Xeon).", "PBEsol single points that steer the search in the DFT code, 19 runs (69 atoms): 112 to 645 s each on 16 vCPUs (AMD EPYC, AMD EPYC 9755, Intel Xeon, Intel Xeon 6975P-C).", "search for sites and paths on the learned potential PET-MAD-S v1.6.0, corrected to the DFT points so far, 9 runs (69 atoms): 320 to 2,168 s each on 8 vCPUs (AMD EPYC, Intel Xeon).", "search for sites and paths on the learned potential PET-MAD-S v1.6.0, corrected to the DFT points so far, 13 runs (69 atoms): 452 to 2,965 s each on 16 vCPUs (AMD EPYC, Intel Xeon).", "PBEsol points that settle a minimum, and its search for lower states, in the DFT code, 5 runs (69 atoms): 233 to 1,360 s each on 16 vCPUs (AMD EPYC, Intel Xeon).", "PBEsol points that settle a saddle, and its search for lower states, in the DFT code, 4 runs (69 atoms): 300 to 3,036 s each on 16 vCPUs (AMD EPYC, Intel Xeon).", "PBEsol single point of a clean slab, with the search for lower states, in the DFT code (68 atoms): 254 s on 16 vCPUs (Intel Xeon).", "PBEsol states of a free atom in the DFT code (1 atoms): 14 s on 8 vCPUs (AMD EPYC).", "r²SCAN+rVV10 single point of a clean slab, with the search for lower states, in the DFT code (68 atoms): 5,589 s on 16 vCPUs (Intel Xeon).", "r²SCAN+rVV10 states of a free atom in the DFT code (1 atoms): 60 s on 8 vCPUs (AMD EPYC).", "r²SCAN+rVV10 points that settle a minimum, and its search for lower states, in the DFT code, 3 runs (69 atoms): 1,728 to 2,871 s each on 16 vCPUs (AMD EPYC, Intel Xeon 6975P-C).", "r²SCAN+rVV10 single points that steer the search in the DFT code, 19 runs (69 atoms): 1,342 to 3,262 s each on 16 vCPUs (AMD EPYC, AMD EPYC 9755, Intel Xeon, Intel Xeon 6975P-C, Intel Xeon Platinum 8488C).", "r²SCAN+rVV10 points that settle a saddle, and its search for lower states, in the DFT code, 2 runs (69 atoms): 3,947 to 3,965 s each on 16 vCPUs (AMD EPYC 9755, Intel Xeon 6975P-C).", "r²SCAN+rVV10 points that settle a saddle, and its search for lower states, in the DFT code (69 atoms): 151 s on one H100.", "r²SCAN+rVV10 single points that steer the search in the DFT code (69 atoms): 37 s on one H100.", "r²SCAN+rVV10 points that settle a minimum, and its search for lower states, in the DFT code (69 atoms): 111 s on one H100.", "RPBE relaxation of a bulk metal in the DFT code (1 atoms): 8 s on 8 vCPUs (AMD EPYC).", "RPBE relaxation of a clean slab, 2 runs (68 atoms): 89 to 585 s each on 16 vCPUs (AMD EPYC).", "RPBE single point of a clean slab, with the search for lower states, in the DFT code (68 atoms): 395 s on 16 vCPUs (AMD EPYC).", "RPBE states of a free atom in the DFT code (1 atoms): 16 s on 8 vCPUs (AMD EPYC).", "RPBE points that settle a minimum, and its search for lower states, in the DFT code, 5 runs (69 atoms): 456 to 948 s each on 16 vCPUs (AMD EPYC, AMD EPYC 9755, Intel Xeon, Intel Xeon Platinum 8488C).", "RPBE single points that steer the search in the DFT code, 20 runs (69 atoms): 102 to 424 s each on 16 vCPUs (AMD EPYC, AMD EPYC 9755, Intel Xeon, Intel Xeon 6975P-C).", "RPBE points that settle a saddle, and its search for lower states, in the DFT code, 10 runs (69 atoms): 251 to 1,369 s each on 16 vCPUs (AMD EPYC, AMD EPYC 9755, Intel Xeon, Intel Xeon 6975P-C).", "RPBE points that settle a minimum, and its search for lower states, in the DFT code (69 atoms): 57 s on one H100."]}